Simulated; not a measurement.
{"formula": "CdZnSe2", "space_group": "Cm", "property": "point defect", "of": {"defect": "interstitial Cd"}, "method": {"name": "r²SCAN+rVV10 supercell at one k-point, searched from several starting structures in PBEsol, corrected for its size, and set against HSE06's band edges", "program": "VASP 6.6.1, with our DFT code for the band edges and the permittivity, and pydefect 0.10.1 for the correction", "known_error": "This sort of defect wasn't checked systematically, but donors' levels deeper than 0.1 eV were 0.4 eV from measured ones on average, and anion vacancies' 0.6 eV; formation energies were 0.5 eV off for Schottky and Frenkel pairs, nearly all in halides, and a like calculation of neutral oxygen vacancies was 0.8 eV off."}, "notes": ["Charges from +2 to 0 were calculated, in a supercell of 48 atoms whose images lie 11.0 Å apart. There, at one mean-value k-point, away from Γ, VASP relaxed seven defect structures with PBEsol, and then, with r²SCAN+rVV10, the best at each charge that the defect held. A relaxation stops, often at its first step in the second functional, once it is predicted to gain under 4 meV more in the first or 8 meV in the second, and that gain is counted. One that runs out of steps may have up to 50 meV left. The size correction (after Kumagai and Oba) uses a static permittivity of 9.7 to 9.8 by axis.", "Only its likeliest places were calculated, so a lower one may have been missed. Only the nearest neighbours are listed, so longer bonds may be left out.", "The remaining notes are on the crystal's structure and ground state.", "The gap in r²SCAN+rVV10 is typically 20 to 30% too narrow, by our tests."], "caution": "Some of these results are doubtful; see the notes after them.", "structure": {"cell": {"a": 13.726, "b": 4.123, "c": 7.23, "beta": 99.62}, "sites": [["Cd", "2a", 0, 0, 0], ["Cd", "2a", 0.2438, 0, 0.7335], ["Zn", "2a", 0.4926, 0, 0.484], ["Zn", "2a", 0.7485, 0, 0.2447], ["Se", "2a", 0.1949, 0, 0.0709], ["Se", "2a", 0.4381, 0, 0.7878], ["Se", "2a", 0.6731, 0, 0.5285], ["Se", "2a", 0.9295, 0, 0.3179]], "relaxed_in": "r²SCAN+rVV10", "starting_structure": "a calculated one from the Alexandria database"}, "values": {"host_band_gap_eV": 1.85, "stable_charges": [2, 0], "further_charges_may_be_stable": true, "transition_levels": [{"charges": "+2/0", "above_valence_band_eV": 1.76, "below_conduction_band_eV": 0.09}], "formation_energy_with_fermi_level_at_valence_band_top_eV": {"+2": -0.55, "0": 2.97}, "formation_energy_with_fermi_level_in_mid_gap_eV": 1.3, "growth_for_these_energies": {"favours_the_defect": "most", "chemical_potentials_from_elements_at_0_K_eV": {"Cd": 0.0}, "in_equilibrium_with": ["the phases into which the crystal would decompose, in its place", "elemental Cd"]}, "opposite_growth": {"chemical_potentials_from_elements_at_0_K_eV": {"Cd": -1.45}, "in_equilibrium_with": ["the phases into which the crystal would decompose, in its place", "elemental Se", "solid ZnSe from the Materials Project"], "adds_to_formation_energy_eV": 1.45}}, "ground_state": {"method": "r²SCAN+rVV10", "program": "our DFT code", "energy_above_hull_meV_per_atom": 10, "magnetic_order": "none"}, "notes_on_the_results": {"notes": ["Aligned by the mean electrostatic potential, HSE06's valence-band top lies 0.29 eV below r²SCAN+rVV10's, and its conduction-band bottom 0.25 eV above r²SCAN+rVV10's, whose gap is 1.30 eV with the supercell's settings. Unless it is said below, a deep level stays put while those edges move, so its depth changes by that edge's shift.", "The level (+2/0) takes more than one electron at once, but there the charge +1 lies 0.01 eV higher by a hydrogen-like estimate, so near that a negative U isn't shown.", "At a charge of +2, it has 4 Se at 2.66 Å, 2 Zn at 3.07 to 3.15 Å and 4 Cd at 3.08 to 3.15 Å. At a charge of 0, it has 4 Se at 2.84 to 2.91 Å, 4 Cd at 2.89 to 3.00 Å and 2 Zn at 2.93 to 3.03 Å.", "These energies put the crystal 10 meV per atom above its competing phases of other formulas, which is within the functional's error, so it is taken as level with them, which narrows the chemical potentials' range or fixes them.", "No run was made at a negative charge, since the search stops where PBEsol shows no level of the defect's own for more electrons, so such a state isn't ruled out.", "With the Fermi level less than 0.28 eV above the valence-band top its energy is below zero, so it would form until it had pushed the Fermi level back.", "The remaining notes are on the crystal's structure and ground state.", "Another structure of this formula, one built by analogy in space group I-42d, lies 5 meV per atom below the crystal."]}, "run_times": {"this_property": ["Our DFT code, r²SCAN single point, 2 runs (8 atoms): 9 s (48 k-points) and 24 s (200 k-points) on 4 vCPUs (AMD EPYC).", "Our DFT code, r²SCAN single point with band energies, 3 runs (8 atoms): from 8 s (48 k-points, bands at 5 k-points) to 26 s (48 k-points, bands at 108 k-points) on 4 vCPUs (AMD EPYC), summing to 51 s.", "Our DFT code, HSE06 single point (8 atoms, 80 k-points): 1.8 min on 16 vCPUs (AMD EPYC).", "Our DFT code, r²SCAN DFPT Γ-point phonons, permittivity and Born charges with their ground state (8 atoms, 128 k-points, 363-point k-mesh for the density and further k-points of its own for the field's response): 2.2 min on 16 vCPUs (AMD EPYC).", "pydefect, finite-size charge corrections, 7 runs: 2 to 3 s each on 4 vCPUs (Intel Xeon), summing to 17 s.", "Its runs, timed or not, include those on the perfect crystal, and any on an element, but not those behind its hull of competing phases."]}}